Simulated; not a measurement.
{"formula": "Li2CdFeCl6", "space_group": "P1", "property": "refractive index and optical absorption", "method": {"name": "r²SCAN+U by independent particles, moved to HSE06's gap, without excitons, local fields, phonons or spin–orbit coupling", "program": "dft", "known_error": "We have no test on magnets, and in our tests on 54 other crystals with direct gaps over 1.2 eV, it missed the refractive index measured below the gap by 3% on average."}, "notes": ["In a magnet one shift for all transitions is crude, and those within an ion's own shell, which colour many such crystals, are missing.", "The onsets share the error of HSE06's gap. In our tests on 44 magnetic insulators of 3d metals, HSE06 missed the measured gap, mostly an edge of absorption, by 0.7 eV on average, and was usually too wide.", "The remaining notes are on the crystal's structure and ground state.", "In our tests on five chlorides and bromides, the gap in r²SCAN with a U was up to 1.5 eV too narrow.", "r²SCAN+U can choose the wrong magnetic order, or give one to a crystal that really has none.", "With a U, an order of the d orbitals can distort a crystal far more than it really does."], "caution": "Some of these results are doubtful; see the notes after them.", "structure": {"cell": {"a": 6.35, "b": 6.398, "c": 6.898, "alpha": 62.75, "beta": 63.01, "gamma": 60.4}, "sites": [["Li", "1a", 0, 0, 0], ["Li", "1a", 0.496, 0.4859, 0.5165], ["Cd", "1a", 0.301, 0.2985, 0.0978], ["Fe", "1a", 0.803, 0.8041, 0.5848], ["Cl", "1a", 0.068, 0.7196, 0.7985], ["Cl", "1a", 0.2078, 0.5928, 0.3081], ["Cl", "1a", 0.4039, 0.0751, 0.7999], ["Cl", "1a", 0.5939, 0.8814, 0.3145], ["Cl", "1a", 0.7144, 0.4043, 0.8013], ["Cl", "1a", 0.8867, 0.2071, 0.309]], "relaxed_in": "r²SCAN+U (U = 2.5 eV on Fe)", "starting_structure": "a calculated one from the Alexandria database"}, "values": {"refractive_index_at_long_wavelengths": 1.83, "electronic_permittivity": 3.34, "refractive_index_at_589_nm": 1.86, "refractive_index_at_589_nm_by_polarisation": {"perpendicular to the ac plane": 1.86, "at 47° from c": 1.86, "at 20° from a": 1.87}, "birefringence_at_long_wavelengths": 0.011, "birefringence_at_589_nm": 0.013, "abbe_number": 34, "onset_of_direct_absorption_at_1_per_μm_eV": 4.66, "onset_above_band_gap_eV": 0.87, "onset_of_direct_absorption_at_10_per_μm_eV": 5.18, "direct_absorption_at_589_nm_per_μm": 0, "efficiency_of_an_ideal_solar_cell_0.5_μm_thick_by_direct_absorption_percent": 0.0}, "ground_state": {"method": "r²SCAN+U", "program": "dft", "energy_above_hull_meV_per_atom": 28, "magnetic_order": "antiferromagnetic"}, "notes_on_the_results": {"notes": ["Every transition is moved up by 0.61 eV, which makes the least direct gap 3.79 eV, as in HSE06. That is also its band gap.", "The transition across r²SCAN+U's least direct gap is forbidden or nearly so: its Kane energy 2|p|²/m is under 0.01 eV. The first transition at that point whose mean Kane energy is 1 eV or more lies 1.35 eV higher.", "Direct absorption that is under 1 per μm, but can still matter in a thick piece, begins at the least direct gap of 3.79 eV.", "Some polarisation reaches 1 per μm at 4.08 eV, but from 4.11 to 4.64 eV none does, and only at 4.68 eV do they all. The first polarisation lies at 30° from a and the last at 20° from a, 49° apart. In between, the strongest absorption falls back to 0.01 per μm, at 4.20 eV.", "Up to 11 eV, the mean ε₂, smoothed by 0.1 eV, has peaks of 2.0 at 6.0 eV and 4.3 at 9.3 eV.", "A weaker band lies below the main absorption, and the onset at 1 per μm may be either's.", "The remaining notes are on the crystal's structure and ground state.", "The crystal's relaxation began in space group R3 with 10 atoms in the primitive cell, and didn't keep that symmetry."]}, "run_times": {"this_property": ["HSE06 single point with band energies (20 atoms, 18 k-points, bands at 7 k-points, spin-polarised): 1.8 min on 16 vCPUs (Intel Xeon).", "r²SCAN+U single point with independent-particle optics (20 atoms, 105 k-points, 173 bands, k·p interpolation between the k-points, spin-polarised): 3.2 min on 16 vCPUs (Intel Xeon).", "r²SCAN+U single point with independent-particle optics (20 atoms, 105 k-points, 1 k-point for the optics, 47 empty bands, spin-polarised): 2.0 min on 16 vCPUs (Intel Xeon).", "Together these used 1.9 vCPU-hours."]}}